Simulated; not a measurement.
{"formula": "Y8CoGa2", "space_group": "C2/m", "property": "electric field gradients and quadrupole couplings", "method": {"name": "r²SCAN", "program": "dft", "known_error": "In our tests on 74 crystals, none a known magnet or with a U, 83 quadrupole couplings lay typically 10% from the measured ones, but small ones can be far off, and in four salts with nearly degenerate d orbitals Fe's Mössbauer splittings were mostly 1.6 to 3 times too large."}, "notes": ["The gradients are for atoms at rest. Vzz is the tensor's principal value of largest size. A coupling is the size of eQVzz/h, for the isotope's tabulated quadrupole moment Q (Stone, IAEA, INDC(NDS)-0833, 2021). A site's number counts its element's sites in the structure's order.", "The gradients are those of the magnetic state, whose order, uneven filling of the orbitals or slight distortion can give a site a gradient or an asymmetry that the structure's symmetry forbids. Where it makes a site's atoms differ, the largest is given. An NQR line leaves out the hyperfine field of that order, which would split it.", "The remaining notes are on the crystal's structure and ground state.", "r²SCAN puts the magnetic metals Cr, Fe and Co too low in energy beside many of their compounds, so one that has been made can seem unstable, most of all where that element is among its competing phases.", "r²SCAN can give a metal moments that are too large, or that the real one lacks, and can choose the wrong order."], "caution": "Some of these results are doubtful; see the notes after them.", "structure": {"cell": {"a": 18.437, "b": 4.967, "c": 6.608, "beta": 103.8}, "sites": [["Y", "4i", 0.0888, 0, 0.4531], ["Y", "4i", 0.1546, 0, 0.9774], ["Y", "4i", 0.2936, 0, 0.6795], ["Y", "4i", 0.4756, 0, 0.2105], ["Co", "2a", 0, 0, 0], ["Ga", "4i", 0.3138, 0, 0.2488]], "relaxed_in": "r²SCAN", "starting_structure": "a calculated one from the Alexandria database"}, "values": {"sites": {"Y1": {"Vzz_1e21_V_per_m2": 3.48, "asymmetry": 0.52}, "Y2": {"Vzz_1e21_V_per_m2": -7.16, "asymmetry": 0.25}, "Y3": {"Vzz_1e21_V_per_m2": -3.43, "asymmetry": 0.02}, "Y4": {"Vzz_1e21_V_per_m2": 2.48, "asymmetry": 0.48}, "Co": {"Vzz_1e21_V_per_m2": 0.99, "asymmetry": 0.61, "isotope": "59Co", "quadrupole_coupling_size_MHz": 10.0, "highest_NQR_line_MHz": 2.06}, "Ga": {"Vzz_1e21_V_per_m2": 2.9, "asymmetry": 0.39, "Vzz_axis": "at 50° to its shortest bond (to Y)", "isotope": "69Ga", "quadrupole_coupling_size_MHz": 12.0, "highest_NQR_line_MHz": 6.15}}}, "ground_state": {"method": "r²SCAN", "program": "dft", "energy_above_hull_meV_per_atom": 73, "magnetic_order": "antiferromagnetic", "kind_of_order_is_decided_in_this_method": false}, "notes_on_the_results": {"notes": ["By Löwdin's projections, Ga's p orbital along the axis of Vzz holds 0.88 electrons, and the two across it 0.94 each on average. These counts move charge from anions to cations, so they compare only between sites with like neighbours, and to about 0.03 electron. In our tests an imbalance of under 0.2 electron followed the gradient poorly.", "At Y1, Y2, Y3, Y4 and Co, a coarser mesh of k-points may change the gradient by up to a quarter, or by 0.04 × 10²¹ V/m² where it is small.", "The remaining notes are on the crystal's structure and ground state.", "The magnetic order is undecided, since the lowest states are too close to rank with confidence."]}, "run_times": {"this_property": ["r²SCAN single point with electric field gradients, 2 runs (22 atoms, spin-polarised): 2.9 min (168 k-points) and 5.7 min (336 k-points) on 16 vCPUs (AMD EPYC).", "r²SCAN single point (22 atoms, 160 k-points, spin-polarised): 3.3 min on 16 vCPUs (AMD EPYC).", "Together these used 3.2 vCPU-hours."]}}